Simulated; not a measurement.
{"formula": "Sr6RhPd", "space_group": "Amm2", "property": "relaxed structure and formation energy", "method": {"name": "r²SCAN+rVV10", "program": "dft", "known_error": "On layered crystals in our tests, it missed measured formation enthalpies by 0.08 eV per atom and volumes by 1.9% on average. Its competing phases and elements may have used any of our builds. Put on one zero, their energies agreed within 0.13 meV per atom in nine of ten, but about one magnetic run in fifty ended in another state."}, "notes": ["A learned potential took the relaxation's first steps, and DFT finished it. No distortion of lower symmetry was looked for, except any that an order of spins or orbitals brings, so the crystal may be unstable against one.", "The hull is built from a list of measured and predicted phases of these elements, in the same method. Most of those were relaxed by a learned potential and then loosely by DFT, which in a few left the potential's cell as it was.", "In our tests the cohesive energies of 22 transition metals missed by 0.4 eV per atom on average, and a compound carries its elements' errors in proportion.", "The states at the Fermi level are averaged over about 0.1 eV.", "A label such as Sr1 counts that element's sites, in the structure's order.", "Our list of phases has no other structure of this formula, so none was compared."], "caution": "Some of these results are doubtful; see the notes after them.", "values": {"formation_energy_eV_per_atom": -0.239, "energy_above_hull_meV_per_atom": 17, "cohesive_energy_eV_per_atom": 2.98, "band_gap_eV": 0.0, "states_at_fermi_level_per_eV_per_atom": 0.57, "unenhanced_sommerfeld_coefficient_mJ_per_K2_per_mol_of_atoms": 1.35, "density_g_per_cm3": 4.06, "volume_Å3_per_atom": 37.62, "magnetic_order": "none", "dimensions_of_bonding": 2, "is_polar": true, "nearest_neighbours_Å": {"Sr–Rh": 2.99, "Sr–Pd": 3.07}, "neighbours": {"Sr1": "2 Rh at 2.99 Å (91° apart) and 6 Sr (4 at 3.95 and 2 at 4.00 Å)", "Sr2": "2 Pd at 3.07 Å (88° apart) and 6 Sr (4 at 4.07 and 2 at 4.13 Å)", "Sr3": "2 Rh at 3.14 Å (85° apart), 6 Sr at 3.53 to 4.07 Å and 1 Pd at 3.59 Å", "Sr4": "2 Pd at 3.19 Å, 1 Rh at 3.48 Å and 5 Sr (1 at 3.76, 2 at 3.79 and 2 at 3.95 Å)", "Rh": "8 Sr (2 at 2.99, 4 at 3.14 and 2 at 3.48 Å)", "Pd": "8 Sr (2 at 3.07, 4 at 3.19 and 2 at 3.59 Å)"}, "lowest_mixture_of_other_formulas": [{"formula": "Sr6Rh", "space_group": "Pnma", "share_of_atoms": 0.5, "formation_energy_eV_per_atom": -0.127, "structure_is_from": "Alexandria"}, {"formula": "Sr3Pd2", "space_group": "R-3", "share_of_atoms": 0.312, "formation_energy_eV_per_atom": -0.512, "structure_is_by_analogy": true}, {"formula": "Sr5Rh2", "space_group": "C2/c", "share_of_atoms": 0.188, "formation_energy_eV_per_atom": -0.172, "structure_is_from": "Alexandria"}], "energy_above_that_mixture_meV_per_atom": 17}, "structure": {"cell": {"a": 10.215, "b": 4.262, "c": 13.826}, "sites": [["Sr", "2a", 0, 0, 0], ["Sr", "2b", 0.5, 0, 0.1754], ["Sr", "4c", 0.1727, 0, 0.7406], ["Sr", "4c", 0.316, 0, 0.4413], ["Rh", "2a", 0, 0, 0.3482], ["Pd", "2b", 0.5, 0, 0.8357]], "relaxed_in": "r²SCAN+rVV10", "before_relaxation": {"source": "a calculated one from the Open Quantum Materials Database", "space_group": "Amm2", "cell": {"a": 10.192, "b": 4.296, "c": 13.788}, "sites": [["Sr", "2a", 0, 0, 0], ["Sr", "2b", 0.5, 0, 0.165], ["Sr", "4c", 0.175, 0, 0.7362], ["Sr", "4c", 0.3139, 0, 0.4361], ["Rh", "2a", 0, 0, 0.3452], ["Pd", "2b", 0.5, 0, 0.8272]]}}, "notes_on_the_results": {"notes": ["The strongest bonds, judged by their lengths, form layers, and the shortest contact between those is Sr–Sr at 4.31 Å.", "The formation energy is relative to fcc Sr (ferromagnetic in r²SCAN+rVV10, unlike the real metal; the moments lower that metal by about 8 meV per Sr atom), fcc Rh and fcc Pd (ferromagnetic in r²SCAN+rVV10, unlike the real metal; the moments lower that metal by about 10 meV per Pd atom).", "The relaxed crystal is itself among the listed phases, one from OQMD.", "The relaxation ended with a net 0.14 μB in its cell of 8 atoms, which counts as only a trace, so the final run had no spin.", "The Sr–Sr contact of 4.31 Å isn't counted as a bond, but is at most 5% longer than the bonds in Sr metal, so the crystal's bonding may well be three-dimensional after all."]}, "run_times": {"relaxation_and_ground_state": ["The learned potential PET-MAD, first guess at the structure, which DFT may not use (8 atoms): 17 s on 4 vCPUs (AMD EPYC).", "r²SCAN+rVV10 single point, 3 runs (8 atoms): from 15 s (120 k-points, light settings) to 69 s (120 k-points, spin-polarised, light settings) on 4 vCPUs (AMD EPYC), summing to 2.3 min.", "r²SCAN+rVV10 relaxation, 2 runs (8 atoms): 20 s (288 k-points, 3 steps) and 68 s (144 k-points, spin-polarised, 5 steps) on 16 vCPUs (AMD EPYC).", "r²SCAN+rVV10 single point with band energies (8 atoms, 162 k-points, bands at 160 k-points): 27 s on 16 vCPUs (AMD EPYC).", "Together these used 41 vCPU-minutes."]}}